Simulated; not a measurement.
{"formula": "Y10Ga3Sb3", "space_group": "P-62m", "property": "magnetic moments under pressure", "method": {"name": "r²SCAN, from cells of slightly less and more volume with the shape and atoms relaxed, at 0 K", "program": "dft", "known_error": "In our tests of r²SCAN on three strongly magnetic metals, the net moment's fall with pressure was within 12% of the measured one in two of them, but three times too small in YFe₂, and in 29 crystals whose d ln m/d ln V was 1 or more, another meta-GGA found no magnetic order in half, and typically differed by a factor of two in the rest."}, "notes": ["The values leave out spin–orbit coupling."], "caution": "The crystal's structure or ground state is in some doubt; see the notes after the results.", "structure": {"cell": {"a": 8.756, "c": 6.529}, "sites": [["Y", "3f", 0.2408, 0, 0], ["Y", "3g", 0.7604, 0, 0.5], ["Y", "4h", "1/3", "2/3", 0.2399], ["Ga", "3f", 0.6069, 0, 0], ["Sb", "3g", 0.3967, 0, 0.5]], "relaxed_in": "r²SCAN", "starting_structure": "a calculated one from the Alexandria database"}, "values": {"log_moment_slope_with_log_volume": 3.85, "hydrostatic_bulk_modulus_GPa": 65.5}, "ground_state": {"method": "r²SCAN", "program": "dft", "energy_above_hull_meV_per_atom": 2, "magnetic_order": "ferromagnetic", "kind_of_order_is_decided_in_this_method": false}, "notes_on_the_results": {"notes": ["With 2% less and more volume (steps of 0.02 in ln V), and the shape and atoms relaxed, in the same magnetic order, the pressure changes by +1.36 and −1.26 GPa, which is a bulk modulus of 65.5 GPa. Each 1% of volume changes a by 0.27% and c by 0.46%.", "The integral of the spin density's size, which is 0.08 μB per atom, changes by −7.85% when squeezed and by +7.56% when stretched, so d ln m/d ln V is 3.85. The net moment changes by −0.079 and +0.075 μB per formula unit.", "The remaining notes are on the crystal's structure and ground state.", "The magnetic order is undecided, since the lowest states are too close to rank with confidence. DFT often gives a metal weak moments that the real one lacks, so this one's may not be real."]}, "run_times": {"this_property": ["r²SCAN relaxation in a fixed cell, 5 runs (16 atoms, 288 k-points, spin-polarised): from 72 s (1 step) to 3.2 min (4 steps) on 16 vCPUs (AMD EPYC), summing to 10 min."]}}